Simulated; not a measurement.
{"formula": "AuGaSi", "space_group": "C2/m", "property": "plasma frequency and Fermi velocity", "method": {"name": "r²SCAN", "program": "The DFT code and BoltzTraP2 26.3.1", "known_error": "In our tests on 28 metals, its plasma frequencies missed the measured ones by 13% in the median and were mostly too high, most of all in the magnets Fe and FeSn, at 1.7 and 2.6 times the measured."}, "notes": ["BoltzTraP2 interpolated the bands from 1403 irreducible k-points. The sums over the Fermi surface are at 300 K, without spin–orbit coupling. The plasma frequency is Drude's, unscreened. All electrons are taken to have one mean free path λ, which isn't calculated. Correlations that make electrons heavier are left out."], "values": {"plasma_frequency_eV": 5.1, "rms_fermi_velocity_1e5_m_per_s": 7.85, "resistivity_times_mean_free_path_1e-16_ohm_m2": 15.8, "lowest_plasma_frequency_eV": 4.1, "highest_plasma_frequency_eV": 6.05, "resistivity_times_mean_free_path_along_best_axis_1e-16_ohm_m2": 12.3, "resistivity_times_mean_free_path_along_worst_axis_1e-16_ohm_m2": 21.3}, "structure": {"cell": {"a": 8.576, "b": 3.728, "c": 6.902, "beta": 98.38}, "sites": [["Au", "4i", 0.0414, 0, 0.2945], ["Ga", "4i", 0.3448, 0, 0.3988], ["Si", "4i", 0.1667, 0, 0.9935]], "relaxed_in": "r²SCAN", "starting_structure": "a calculated one from the Alexandria database"}, "ground_state": {"method": "r²SCAN", "program": "dft", "energy_above_hull_meV_per_atom": 125, "magnetic_order": "none"}, "notes_on_the_results": {"notes": ["The plasma frequency is 6.05 eV along b, 4.97 at 4° from the normal to the ab plane and 4.10 at 4° from a, with a root mean square of 5.10. On their own k-mesh, these sums have 0.29 states per eV and atom at the Fermi level.", "The resistivity times λ is 12.3 × 10⁻¹⁶ Ω m² along b, 16.3 at 10° from the normal to the ab plane and 21.3 at 10° from a, with a harmonic mean of 15.8."]}, "run_times": {"this_property": ["r²SCAN single point with band energies, 5 runs (6 atoms, 450 k-points): from 7 s (bands at 209 k-points) to 16 s (bands at 1,403 k-points) on 16 vCPUs (AMD EPYC), summing to 47 s.", "BoltzTraP2, band interpolation and Boltzmann transport, 3 runs (6 atoms, 3 bands): from 12 s (514 irreducible k-points) to 14 s (1,403 irreducible k-points) on 4 vCPUs (Intel Xeon), summing to 39 s.", "Together these used 15 vCPU-minutes."]}}